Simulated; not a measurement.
{"formula": "HfZr", "space_group": "C2/m", "property": "electric field gradients and quadrupole couplings", "method": {"name": "r²SCAN", "program": "dft", "known_error": "In our tests on 74 crystals, 83 quadrupole couplings of various elements lay typically 10% from the measured ones, and within 25% four times in five, though small ones can be far off."}, "notes": ["The gradients are for atoms at rest. Vzz is the tensor's principal value of largest size. A coupling is the size of eQVzz/h, for the isotope's tabulated quadrupole moment Q (Stone, IAEA, INDC(NDS)-0833, 2021).", "Spin–orbit coupling is left out, which can move the gradients at and beside Hf. In our tests it moved some heavy elements' by next to nothing, and Bi's in Bi₂Se₃ by over half."], "caution": "Some of these results are doubtful; see the notes after them.", "structure": {"cell": {"a": 11.612, "b": 3.22, "c": 5.588, "beta": 118.6}, "sites": [["Hf", "4i", 0.1262, 0, 0.4611], ["Zr", "4i", 0.3764, 0, 0.0436]], "relaxed_in": "r²SCAN", "starting_structure": "a calculated one from the Alexandria database"}, "values": {"sites": {"Hf": {"Vzz_1e21_V_per_m2": 9.23, "asymmetry": 0.06, "Vzz_axis": "at 37° to its shortest bond (to Hf)", "isotope": "177Hf", "quadrupole_coupling_size_MHz": 752, "highest_NQR_line_MHz": 161}, "Zr": {"Vzz_1e21_V_per_m2": 4.83, "asymmetry": 0.05, "isotope": "91Zr", "quadrupole_coupling_size_MHz": 20.6, "highest_NQR_line_MHz": 6.17}}}, "ground_state": {"method": "r²SCAN", "program": "dft", "energy_above_hull_meV_per_atom": 35, "magnetic_order": "none"}, "notes_on_the_results": {"notes": ["At Zr, a coarser mesh of k-points may change the gradient by up to a quarter, or by 0.04 × 10²¹ V/m² where it is small."]}, "run_times": {"this_property": ["r²SCAN single point with electric field gradients, 2 runs (4 atoms): 30 s (4,320 k-points) and 33 s (12,288 k-points) on 16 vCPUs."]}}